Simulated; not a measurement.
{"formula": "LuPd", "space_group": "Pm-3m", "property": "relaxed structure and ground state", "method": {"name": "revPBE", "program": "dft", "in_general": "The crystal is relaxed with density functional theory in a plane-wave PAW code, using revPBE, a GGA functional, with spin. DFT starts from a learned potential's guess (PET-MAD or PET-OMat) where that lies near the starting structure, and from the starting structure too where the guess goes far. A few collinear magnetic orders are tried wherever a moment survives, and the relaxation keeps the starting symmetry unless such an order lowers it. All this is at 0 K, for perfectly ordered crystals, without zero-point energy, spin–orbit coupling, a Hubbard U or long-range dispersion forces."}, "structure": {"cell": {"a": 3.473}, "sites": [["Lu", "1a", 0, 0, 0], ["Pd", "1b", 0.5, 0.5, 0.5]], "relaxed_in": "revPBE", "starting_structure": "a measured one from the Crystallography Open Database", "before_relaxation": {"space_group": "Pm-3m", "cell": {"a": 3.422}, "sites": [["Lu", "1a", 0, 0, 0], ["Pd", "1b", 0.5, 0.5, 0.5]]}}, "values": {"volume_Å3_per_atom": 20.94, "density_g_per_cm3": 11.16, "formation_energy_eV_per_atom": -0.902, "band_gap_eV": 0.0, "magnetic_order": "none"}, "measured": ["Measured at an unlisted temperature: a = 3.422 Å (Walter and Wohlleben, Physical Review B 35, 3576, 1987; COD 1523057). The relaxed volume is 4.5% larger."], "notes_on_the_results": {"notes": ["Relaxed LuPd: space group Pm-3m, 2 atoms in the primitive cell, 20.94 Å³ per atom, 11.16 g/cm³", "Neighbours: Lu has 8 Pd at 3.01 Å and 6 Lu at 3.47 Å. Pd has 8 Lu at 3.01 Å and 6 Pd at 3.47 Å.", "Formation energy: −0.902 eV per atom, from hcp Lu (space group P6_3/mmc) and fcc Pd (space group Fm-3m, ferromagnetic in revPBE, unlike the real metal).", "Magnetism: no moments. No lower state came from starting with parallel spins.", "Band gap (revPBE): none, so it is a metal. The density of states at the Fermi level, averaged over about 0.1 eV, is 0.57 per eV per atom."]}, "run_times": {"this_calculation": ["revPBE single point, 4 runs (2 atoms): from 2 s (256 k-points, spin-polarised) to 3 s (1,372 k-points, spin-polarised, light settings) on 4 vCPUs (AMD EPYC), summing to 11 s.", "revPBE relaxation, 2 runs (2 atoms, 5 steps): 4 s (2,916 k-points) and 6 s (5,324 k-points) on 4 vCPUs (AMD EPYC).", "revPBE single point with band energies (2 atoms, 11×11×11 k-mesh, bands at 190 k-points): 3 s on 4 vCPUs (AMD EPYC).", "Together these used 96 vCPU-seconds."]}}